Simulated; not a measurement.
{"formula": "KIrF6", "space_group": "R-3", "property": "band gap and magnetic moments under pressure", "method": {"name": "r²SCAN, from cells of slightly less and more volume with the shape and atoms relaxed, at 0 K", "program": "dft", "known_error": "In our tests of r²SCAN on nine mostly stiff crystals without moments, the gap's dE/d ln V was on average 1.0 eV from the measured one and its dE/dP 7 meV per GPa, though a soft crystal's error per GPa can be many times that, and those tests say nothing of a magnet's slopes."}, "notes": ["The slopes leave out spin–orbit coupling, which can change them.", "The remaining notes are on the crystal's structure and ground state.", "The magnetic orders were compared without spin–orbit coupling, which is strong on Ir, and can change which is lowest.", "r²SCAN can choose the wrong magnetic order, or give one to a crystal that really has none."], "caution": "Some of these results are doubtful; see the notes after them.", "values": {"gap_slope_with_pressure_meV_per_GPa": -12.6, "gap_slope_with_log_volume_eV": 0.25, "least_direct_gap_slope_with_log_volume_eV": 0.23, "log_moment_slope_with_log_volume": 0.03, "hydrostatic_bulk_modulus_GPa": 20.0}, "structure": {"cell": {"a": 7.437, "c": 7.307}, "sites": [["K", "3a", 0, 0, 0], ["Ir", "3b", 0, 0, 0.5], ["F", "18f", 0.0632, 0.2295, 0.6524]], "relaxed_in": "r²SCAN", "starting_structure": "a calculated one from the Materials Cloud three-dimensional crystals database, as copied in the data set Massive Atomic Diversity"}, "ground_state": {"method": "r²SCAN", "program": "dft", "energy_above_hull_meV_per_atom": 0, "band_gap_eV": 0.48, "band_gap_with_spin_orbit_eV": 0.43, "magnetic_order": "antiferromagnetic"}, "notes_on_the_results": {"notes": ["With 2% less and more volume (steps of 0.02 in ln V), and the shape and atoms relaxed, in the same magnetic order, the pressure changes by +0.43 and −0.37 GPa, which is a bulk modulus of 20.0 GPa. Each 1% of volume changes a by 0.32% and c by 0.36%.", "The r²SCAN gap changes by −5 meV when squeezed and by +5 meV when stretched, so dE/d ln V is 0.25 eV and dE/dP is −12.6 meV per GPa.", "The least direct gap changes by −5 meV when squeezed and by +5 meV when stretched, so its dE/d ln V is 0.23 eV and its dE/dP is −11.6 meV per GPa.", "The integral of the spin density's size, which is 0.26 μB per atom, changes by −0.06% when squeezed and by +0.06% when stretched, so d ln m/d ln V is 0.03.", "A slope of under 1 eV in the volume is within the method's error, so even its sign is unsure.", "The remaining notes are on the crystal's structure and ground state.", "In its magnetic order, a distortion strains the crystal by up to 1.6% and shifts atoms by up to 0.04 Å, which is averaged out in the structure that is given.", "Without a U, the gap in r²SCAN of a compound with moments on an open d shell can be several times too narrow.", "By the formula's charges, its Ir has four 5d electrons, and in an octahedron spin–orbit coupling usually leaves such an ion with no moment (J = 0). So the real crystal may well have no moments on Ir, and no order of them. In our tests K₂OsBr₆ and Ba₂YIrO₆ kept their moments even with the coupling, though both are really non-magnetic (Warzanowski et al., doi:10.1103/PhysRevB.108.125120, 2023; and Hammerath et al., arXiv:1707.06027, 2017)."]}, "run_times": {"this_property": ["r²SCAN relaxation in a fixed cell, 11 runs (16 atoms, 180 k-points, spin-polarised): from 24 s (2 steps) to 86 s (6 steps) on 16 vCPUs (AMD EPYC), summing to 9.7 min.", "r²SCAN single point with band energies, 3 runs (16 atoms, 180 k-points, bands at 65 k-points, spin-polarised): 23 to 39 s each on 16 vCPUs (AMD EPYC), summing to 87 s.", "Together these used 3.0 vCPU-hours."]}}